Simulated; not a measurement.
{"formula": "Nb3MoO8", "space_group": "Cm", "property": "magnetic ground state among collinear orders", "method": {"name": "r²SCAN", "program": "dft", "known_error": "On oxides and halides that come out as metals without a U in our tests, it told rightly whether a magnet has a net moment or is an antiferromagnet in 25 of 44, and gave moments to 32 of 38 that have no magnetic order. Its competing phases and elements may have used one too. Put on one zero, their energies agreed within 0.13 meV per atom in nine of ten, but about one magnetic run in fifty ended in another state."}, "notes": ["The moments are spins alone, and a site's is that within a sphere whose radius is about 0.4 of its atom's shortest bond. That holds only a third to three quarters of a 4d or 5d ion's spin.", "A label such as Nb1 counts that element's sites, in the structure's order.", "Without a U, r²SCAN can turn an insulating oxide or halide with moments into a metal.", "r²SCAN can give a metal moments that are too large, or that the real one lacks, and can choose the wrong order."], "caution": "Some of these results are doubtful; see the notes after them.", "structure": {"cell": {"a": 12.126, "b": 4.079, "c": 6.703, "beta": 106.04}, "sites": [["Nb", "2a", 0, 0, 0], ["Nb", "2a", 0.1109, 0, 0.5876], ["Nb", "2a", 0.3217, 0, 0.0085], ["Mo", "2a", 0.4299, 0, 0.5947], ["O", "2a", 0.0657, 0, 0.2823], ["O", "2a", 0.1503, 0, 0.9195], ["O", "2a", 0.2759, 0, 0.6683], ["O", "2a", 0.3654, 0, 0.2918], ["O", "2a", 0.4871, 0, 0.9464], ["O", "2a", 0.6031, 0, 0.5834], ["O", "2a", 0.8267, 0, 0.9848], ["O", "2a", 0.95, 0, 0.6537]], "relaxed_in": "r²SCAN", "starting_structure": "a calculated one from the Alexandria database"}, "values": {"magnetic_order": "ferromagnetic", "kind_of_order_is_decided_in_this_method": true, "net_moment_μB_per_formula_unit": 2.22, "magnetisation_T": 0.16, "site_moments_μB": {"Nb1": -0.05, "Nb2": -0.13, "Nb3": 0.09, "Mo": 1.25, "O3": 0.03, "O6": 0.06, "O8": 0.07}, "spin_polarisation_at_fermi_level_percent": -69, "list_of_orders": [{"order": "parallel spins", "energy_meV_per_magnetic_atom": 0}, {"order": "spins opposed in none of the Mo–Mo pairs at 4.08 Å, none at 6.40 Å and all at 6.70 Å", "energy_meV_per_magnetic_atom": 4.2}, {"order": "spins opposed in none of the Mo–Mo pairs at 4.08 Å, half at 6.40 Å and none at 6.70 Å", "energy_meV_per_magnetic_atom": 6.7}, {"order": "spins opposed in none of the Mo–Mo pairs at 4.08 Å, all at 6.40 Å and all at 6.70 Å", "energy_meV_per_magnetic_atom": 10.2}, {"order": "spins opposed in all of the Mo–Mo pairs at 4.08 Å, half at 6.40 Å and all at 6.70 Å", "energy_meV_per_magnetic_atom": 107}]}, "ground_state": {"method": "r²SCAN", "program": "dft", "energy_above_hull_meV_per_atom": 131}, "notes_on_the_results": {"notes": ["By their coarse meshes of k-points, the list's energies can be several meV off.", "The polarisation is averaged over about 0.1 eV, and is negative since it favours the minority spin.", "The pairs that O bridges at over 140° are Mo–O–Mo at 4.08 Å (158°).", "This is the lowest state found from eight collinear starts. The list's distances and energies, per Mo, are from rougher runs with fewer k-points, on the structure relaxed from parallel spins. With the two compared states relaxed and with the full k-points, the best other state lies 4.5 meV per Mo higher. The list leaves out further states, from +20 up."]}}